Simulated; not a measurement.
{"material": "AlN with Mg on 25% of the cation sites and Zr on 25% of the cation sites, with the dopants in quasi-random arrangement 3, stress-free", "wanted": "its permittivity, stiffness and piezoelectric constants", "series": ["AlN with 12 Mg on cation sites and 12 Zr on cation sites, in a cell of 48 formula units, stress-free: the dopants' arrangement changes", "AlN with n Mg on cation sites and n Zr on cation sites, in a cell of 48 formula units, with the dopants in quasi-random arrangement 3, stress-free: the number n changes"], "method": "Plane-wave PAW DFT in our DFT code, at 0 K, in a neutral periodic cell of 48 formula units, Al24Mg12Zr12N48, with a smooth cutoff centred at 570 eV (510 in HSE06). Structures were searched with the learned potential PET-MAD, and relaxed on the forces of r²SCAN+rVV10. The cations are in one fixed quasi-random arrangement. The cell's a and c are relaxed, and it keeps its hexagonal shape. Values in r²SCAN, PBEsol, LDA and HSE06 are each relaxed again in that functional, on its own lattice. Gaps are between the last filled and the first empty level on four k-points that include Γ, after a search for lower electronic states. Optical permittivities and Born charges are by perturbation theory, on k-points that our DFT code refines. The ions' harmonic response, the stiffness and the Berry phases are by finite differences on the k-point (¼, ¼, ¼), and in HSE06 on those four points.", "definitions": "Permittivities are relative and at fixed strain, stiffnesses are at fixed field, and piezoelectric constants are the proper ones. All are those of one domain, with no part from moving walls, hopping defects or a change of phase. Axis 3 is c, from a cation to the anion that it bonds along c, and the tensors are averaged about it. d33f = e33/C33 and e31f = e31 − e33·C13/C33 are a clamped film's, kt² = e33²/(e33² + ε₀·ε33·C33), and the sound speed is the longitudinal one at open circuit. The effective polar frequency is that at which one vibration with all the Born charges' strength would give the ions' part of the permittivity. The shifts are means along axis 3, for a field or a strain along it, and linearity is tested only there. Coordinations are Hoppe's effective ones.", "known_errors": ["Mean errors of r²SCAN+rVV10 against measurements at room temperature, with marks that were set beforehand: undoped wurtzites' stiffness, 5% on 15 values (mark 10%); undoped wurtzites' piezoelectric constants, 17% on 6 values (mark 20%); undoped wurtzites' static permittivity, 8% on 5 values (mark 15%); AlScN's stiffness, 5% on 14 values (mark 10%) and 8% on 6 changes with doping (mark 50%); AlScN's piezoelectric constants e, 10% on 11 values (mark 20%) and 22% on 2 changes with doping (mark 50%); AlScN's piezoelectric constants d, 13% on 7 values (mark 30%); d33 in wurtzite alloys other than AlScN, 57% on 4 values (mark 30%), which misses; their gain in d33, 37% on 6 changes with doping (mark 50%); AlN alloys' coupling, 36% on 7 values (mark 30%) and 65% on 2 changes with doping (mark 50%), which misses; AlN alloys' sound speed, 6% on 5 values (mark 7%) and 20% on 3 changes with doping (mark 50%); AlN alloys' static permittivity, 19% on 8 values (mark 20%); wurtzites' optical permittivity, 12% on 11 values (mark 10%) and 37% on 5 changes with doping (mark 50%), which misses.", "For AlN and its alloys alone, the sizes were off by these amounts: static permittivity −35 to +15% (9 values); constants e −13 to +24% (14 values); constants d −22 to +28% (9 values); coupling −4 to +94% (7 values); stiffness −16 to +14% (19 values); optical permittivity −6 to −3% (3 values).", "Most alloys' measured values are films' or resonators', and laboratories differ by up to about half, so that error may not all be the method's. Strained films, GaN's piezoelectric constants and hosts other than AlN, GaN and ZnO weren't checked against measurements.", "Against denser k-meshes, in three alloys, the semilocal permittivities, stiffnesses and e33 moved by 0.2% at most, and the shears' e by under 2%.", "In 8 polar cells VASP, along our DFT code's patterns of shifts, differed on average by 12.6% in the ions' part of ε33, 1.2% in e33 and 0.3% in C33.", "In 12 nitride alloys, the standard deviation between two or three quasi-random arrangements was 0 to 8% in e33, 1 to 12% in d33f and 0 to 5% in ε33."], "phases": {"wurtzite": {"static_permittivity_33": {"r²SCAN+rVV10": 14.65, "r²SCAN": 14.61, "PBEsol": 16.02, "LDA": 15.86, "HSE06": 14.69}, "static_permittivity_11": {"r²SCAN+rVV10": 9.81, "r²SCAN": 9.84, "PBEsol": 10.43, "LDA": 10.24, "HSE06": 9.64}, "optical_permittivity_33": {"r²SCAN+rVV10": 5.49, "r²SCAN": 5.45, "PBEsol": 6.08, "LDA": 6.02, "HSE06": 5.2}, "optical_permittivity_11": {"r²SCAN+rVV10": 5.19, "r²SCAN": 5.16, "PBEsol": 5.7, "LDA": 5.65, "HSE06": 4.94}, "e33_C_per_m2": {"r²SCAN+rVV10": 2.74, "r²SCAN": 2.63, "PBEsol": 2.97, "LDA": 3.14, "HSE06": 2.77}, "e31_C_per_m2": {"r²SCAN+rVV10": -0.73, "r²SCAN": -0.69, "PBEsol": -0.75, "LDA": -0.8, "HSE06": -0.69}, "e15_C_per_m2": {"r²SCAN+rVV10": -0.26, "r²SCAN": -0.24, "PBEsol": -0.26, "LDA": -0.27, "HSE06": -0.24}, "d33_pm_per_V": {"r²SCAN+rVV10": 29.0, "r²SCAN": 26.6, "PBEsol": 40.6, "LDA": 44.5, "HSE06": 29.7}, "d31_pm_per_V": {"r²SCAN+rVV10": -10.3, "r²SCAN": -9.5, "PBEsol": -14.3, "LDA": -15.6, "HSE06": -10.4}, "d15_pm_per_V": {"r²SCAN+rVV10": -2.8, "r²SCAN": -2.6, "PBEsol": -2.9, "LDA": -2.9, "HSE06": -2.5}, "d33f_pm_per_V": {"r²SCAN+rVV10": 15.12, "r²SCAN": 14.36, "PBEsol": 18.87, "LDA": 19.56, "HSE06": 15.59}, "e31f_C_per_m2": {"r²SCAN+rVV10": -2.57, "r²SCAN": -2.39, "PBEsol": -3.01, "LDA": -3.31, "HSE06": -2.58}, "thickness_coupling_kt2_percent": {"r²SCAN+rVV10": 24.2, "r²SCAN": 22.6, "PBEsol": 28.3, "LDA": 30.4, "HSE06": 24.9}, "C33_GPa": {"r²SCAN+rVV10": 181, "r²SCAN": 183, "PBEsol": 157, "LDA": 160, "HSE06": 178}, "C11_GPa": {"r²SCAN+rVV10": 271, "r²SCAN": 270, "PBEsol": 256, "LDA": 269, "HSE06": 273}, "C12_GPa": {"r²SCAN+rVV10": 140, "r²SCAN": 136, "PBEsol": 138, "LDA": 148, "HSE06": 139}, "C13_GPa": {"r²SCAN+rVV10": 122, "r²SCAN": 119, "PBEsol": 120, "LDA": 128, "HSE06": 121}, "C44_GPa": {"r²SCAN+rVV10": 93, "r²SCAN": 93, "PBEsol": 88, "LDA": 93, "HSE06": 96}, "sound_speed_along_c_km_per_s": {"r²SCAN+rVV10": 7.83, "r²SCAN": 7.83, "PBEsol": 7.51, "LDA": 7.6, "HSE06": 7.79}, "gap_eV": {"r²SCAN+rVV10": 2.14, "r²SCAN": 2.18, "PBEsol": 1.75, "LDA": 1.67, "HSE06": 2.99}, "lattice_constants_A": {"r²SCAN+rVV10": [3.325, 5.03], "r²SCAN": [3.327, 5.05], "PBEsol": [3.335, 5.0], "LDA": [3.312, 4.941], "HSE06": [3.327, 5.021]}, "what_explains_them_in_r²SCAN+rVV10": {"c_over_a": 1.513, "mean_u": 0.3991, "least_and_most_buckling_of_a_column_A": [0.32, 0.63], "volume_per_cation_site_A3": 24.07, "density_g_per_cm3": 3.889, "by_element": {"Al": {"coordination": 3.9, "bond_A": 1.909, "bader_charge_e": 2.49, "born_charge_11_33_e": [2.64, 2.79], "shift_against_N_pm_per_MV_per_cm": 0.31, "shift_against_N_pm_per_percent_of_strain": 1.18}, "Mg": {"coordination": 3.9, "bond_A": 2.082, "bader_charge_e": 1.7, "born_charge_11_33_e": [1.91, 2.08], "shift_against_N_pm_per_MV_per_cm": 0.42, "shift_against_N_pm_per_percent_of_strain": 1.68}, "Zr": {"coordination": 4.0, "bond_A": 2.069, "bader_charge_e": 2.28, "born_charge_11_33_e": [3.74, 4.22], "shift_against_N_pm_per_MV_per_cm": 0.52, "shift_against_N_pm_per_percent_of_strain": 2.18}, "N": {"coordination": 3.8, "bond_A": 1.976, "bader_charge_e": -2.24, "born_charge_11_33_e": [-2.73, -2.97]}}, "largest_shear_stress_that_the_held_shape_leaves_GPa": 0.7, "effective_polar_frequency_11_33_per_cm": [584, 446], "ions'_part_of_the_permittivity_33": {"linear": 9.16, "between fields of ±1 MV/cm": 9.15}, "with_the_ions_clamped": {"e33_C_per_m2": -0.48, "C33_GPa": 351}, "ions'_part_of_e33_C_per_m2": {"linear": 3.22, "between strains of ±0.5%": 3.22}}}}, "changes": {"from": "AlN with Mg on 25% of the cation sites and Zr on 25% of the cation sites, stress-free", "the wurtzite phase's static permittivity along c": {"r²SCAN+rVV10": -1.27, "r²SCAN": -1.15, "PBEsol": -1.62, "LDA": -1.76, "HSE06": -1.36, "methods_agree_on_the_sign": "yes"}, "the wurtzite phase's e33, in C/m²": {"r²SCAN+rVV10": -0.46, "r²SCAN": -0.47, "PBEsol": -0.5, "LDA": -0.47, "HSE06": -0.5, "methods_agree_on_the_sign": "yes"}, "the wurtzite phase's d33 with its plane clamped, in pm/V": {"r²SCAN+rVV10": -4.35, "r²SCAN": -4.35, "PBEsol": -5.78, "LDA": -4.8, "HSE06": -4.97, "methods_agree_on_the_sign": "yes"}, "the wurtzite phase's thickness coupling kt², in %": {"r²SCAN+rVV10": -6.5, "r²SCAN": -6.7, "PBEsol": -7.1, "LDA": -5.6, "HSE06": -7.2, "methods_agree_on_the_sign": "yes"}, "the wurtzite phase's C33, in GPa": {"r²SCAN+rVV10": 17, "r²SCAN": 17, "PBEsol": 16, "LDA": 12, "HSE06": 19, "methods_agree_on_the_sign": "yes"}}, "r²SCAN+rVV10_structure_of_the_wurtzite_phase": {"cell_A": [[9.974, 0.0, 0.0], [0.0, 11.517, 0.0], [0.0, 0.0, 10.06]], "fractional_positions": {"Al": "0.9994 0.9965 0.0077; 0.1667 0.2411 0.0108; 0.1778 0.4044 0.2612; 0.9980 0.9985 0.4990; 0.1707 0.2470 0.4950; 0.1714 0.9155 0.7596; 0.3237 0.0050 0.0096; 0.3365 0.1702 0.2504; 0.5004 0.2487 0.5098; 0.3357 0.1574 0.7536; 0.4960 0.4144 0.7497; 0.3311 0.4932 0.0064; 0.5054 0.9318 0.2506; 0.3388 0.5000 0.5013; 0.3335 0.6684 0.7559; 0.4987 0.9293 0.7519; 0.8369 0.2341 0.0025; 0.6673 0.0054 0.5026; 0.8259 0.2414 0.5060; 0.6611 0.1637 0.7457; 0.8290 0.4047 0.7574; 0.8414 0.7680 0.9975; 0.8316 0.9333 0.2555; 0.6697 0.6788 0.7584", "Mg": "0.0034 0.1609 0.2568; 0.1611 0.7562 0.9798; 0.1611 0.9242 0.2424; 0.0027 0.4969 0.5049; 0.1635 0.7506 0.5116; 0.9932 0.6724 0.7486; 0.4932 0.4082 0.2572; 0.4983 0.7551 0.5155; 0.6776 0.9995 0.0001; 0.6632 0.1578 0.2570; 0.8352 0.7609 0.5021; 0.8284 0.9132 0.7444", "Zr": "0.0001 0.1583 0.7356; 0.1797 0.4102 0.7330; 0.0081 0.4928 0.9813; 0.0018 0.6678 0.2442; 0.4988 0.2399 0.9944; 0.3309 0.0014 0.4879; 0.4896 0.7653 0.9749; 0.3315 0.6658 0.2487; 0.8355 0.4047 0.2455; 0.6634 0.5027 0.9821; 0.6644 0.6825 0.2413; 0.6685 0.5020 0.5126", "N": "0.9875 0.9990 0.1911; 0.1788 0.2508 0.1983; 0.9994 0.1704 0.4747; 0.1819 0.4089 0.4583; 0.0142 0.9910 0.6898; 0.1848 0.2366 0.6865; 0.0039 0.1691 0.9479; 0.1875 0.4005 0.9408; 0.0186 0.4819 0.1948; 0.1690 0.7519 0.1915; 0.9978 0.6619 0.4421; 0.1564 0.9232 0.4482; 0.9926 0.4817 0.7272; 0.1797 0.7539 0.7224; 0.9827 0.6628 0.9681; 0.1674 0.9337 0.9483; 0.3442 0.0116 0.2011; 0.4930 0.2439 0.1915; 0.3370 0.1803 0.4423; 0.4978 0.4113 0.4662; 0.3335 0.0004 0.6976; 0.4930 0.2504 0.7073; 0.3173 0.1605 0.9413; 0.4866 0.4182 0.9401; 0.3228 0.4908 0.1926; 0.4928 0.7714 0.1863; 0.3362 0.6551 0.4501; 0.5101 0.9217 0.4410; 0.3506 0.5094 0.6929; 0.4998 0.7553 0.7322; 0.3327 0.6481 0.9491; 0.4828 0.9383 0.9393; 0.6668 0.9903 0.2019; 0.8319 0.2435 0.1869; 0.6608 0.1707 0.4639; 0.8298 0.4014 0.4523; 0.6510 0.0082 0.6923; 0.8169 0.2518 0.6956; 0.6792 0.1717 0.9339; 0.8304 0.3988 0.9513; 0.6650 0.5038 0.1907; 0.8341 0.7686 0.1921; 0.6608 0.6649 0.4410; 0.8318 0.9369 0.4469; 0.6655 0.4988 0.7295; 0.8186 0.7422 0.6989; 0.6769 0.6813 0.9565; 0.8499 0.9177 0.9446"}}, "run_times": ["one phase's search with PET-MAD, and its r²SCAN+rVV10 relaxations in our DFT code, 2 runs (96 atoms): 213 to 354 s each on 8 vCPUs (Intel Xeon).", "r²SCAN+rVV10 relaxations and responses to fields and strains, for 1 phase, in our DFT code (96 atoms): 704 s on 16 vCPUs (AMD EPYC).", "the phases relaxed again in r²SCAN, in our DFT code, with steps from PET-MAD (96 atoms): 46 s on 8 vCPUs (AMD EPYC).", "r²SCAN relaxations and responses to fields and strains, for 1 phase, in our DFT code (96 atoms): 816 s on 16 vCPUs (Intel Xeon).", "the phases relaxed again in PBEsol, in our DFT code, with steps from PET-MAD (96 atoms): 39 s on 8 vCPUs (AMD EPYC).", "PBEsol relaxations and responses to fields and strains, for 1 phase, in our DFT code (96 atoms): 440 s on 16 vCPUs (AMD EPYC).", "the phases relaxed again in LDA, in our DFT code, with steps from PET-MAD (96 atoms): 79 s on 8 vCPUs (Intel Xeon).", "LDA relaxations and responses to fields and strains, for 1 phase, in our DFT code (96 atoms): 302 s on 16 vCPUs (AMD EPYC).", "HSE06 relaxations and responses to fields and strains, for 1 phase, in our DFT code (96 atoms): 4,738 s on 16 vCPUs (AMD EPYC)."]}